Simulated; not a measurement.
{"title": "The residual resistivity of amorphous NiSi", "composition, at.%": {"Ni": 50.0, "Si": 50.0}, "the perfect crystal": "NiSi (MnP type), Pnma (62)", "series": ["The residual resistivity of amorphous Ni–Si", "The residual resistivity of NiSi (MnP type) as it loses its order", "The residual resistivity of amorphous silicides"], "method": "The Kubo–Greenwood formula, summed by our own script on the levels and velocities of plane-wave PAW DFT in VASP 6.6.1, in r²SCAN, PBEsol and LDA, all on structures that PBEsol relaxed at 400 eV on 2×2×2 k-points. Each method has one self-consistent run on each cell, on 8 other inequivalent k-points, at 400 eV, with a Gaussian smearing of 0.1 eV and the PBE PAW datasets Si and Ni. These cells have no spin, since PBEsol, begun with parallel moments, had kept none over 0.15 μB by the end of its relaxation, though its iterations can lose weak ones. A periodic cell conducts perfectly by itself, so each one's conductivity, as a mean over directions, was summed with an added scattering rate η of 0.1 to 0.5 eV (a Lorentzian's half width), and fitted to 1/(ρ + aη) + cη. The result is the cells' mean ρ, and the extrapolation is our own. The atoms are at rest, so it leaves out phonons, as well as grain boundaries, surfaces, spin–orbit coupling and localisation beyond the cell.", "structures found by": "Three glasses of 140 atoms in a cube were quenched on the learned potential PET-MAD-XS, which has no spin, with every mass set to 40 u. Each random packing was held at 3200 K for 4 ps, cooled to 960 K at a fixed volume, in 20 ps, and then further at zero pressure. The learned potential PET-MAD relaxed its atoms, and PBEsol then relaxed those and its volume. That is a far faster quench than any real one, and a deposited film may be less dense, differently ordered, partly crystalline or of several phases.", "our tests": "We haven't tested the size of the glass's cell, or the speed of its quench.", "lab check": "This method missed its lab check on glasses. r²SCAN (or PBEsol, for one with moments) was off by a factor of 1.5 on average, where our limit for passing is 1.35, against the measured resistivities of 14 amorphous alloys of transition metals with Si, Al or N. It was too low for 12 of them, and sevenfold too low for the richest in Si. It also put two of Ti with Si in the wrong order, among three pairs that differ only in composition. All were of two elements, only one had N, and none had Cu, Ru, Rh, Ir, B, C, O or two transition metals.", "results": {"r²SCAN": {"the residual resistivity, in µΩ·cm": 171, "the same from each cell alone, µΩ·cm": [176, 167, 169], "the same from η of 0.2 to 0.6 eV, µΩ·cm": 171, "states at the Fermi level, per eV and atom": 0.32, "the perfect crystal's states there": 0.26, "energy over the perfect crystal, eV per atom": 0.177}, "PBEsol": {"the residual resistivity, in µΩ·cm": 161, "the same from each cell alone, µΩ·cm": [164, 159, 159], "the same from η of 0.2 to 0.6 eV, µΩ·cm": 162, "states at the Fermi level, per eV and atom": 0.34, "the perfect crystal's states there": 0.27, "energy over the perfect crystal, eV per atom": 0.167}, "LDA": {"the residual resistivity, in µΩ·cm": 158, "the same from each cell alone, µΩ·cm": [161, 156, 157], "the same from η of 0.2 to 0.6 eV, µΩ·cm": 160, "states at the Fermi level, per eV and atom": 0.34, "the perfect crystal's states there": 0.27, "energy over the perfect crystal, eV per atom": 0.175}}, "the methods' range, as % of their mean": 8, "each element's rough share of the states at the Fermi level within the atoms' spheres, in r²SCAN, %": {"Ni": 82, "Si": 18}, "the relaxed cells, in PBEsol": {"density, g/cm³": 6.06, "the perfect crystal's density, g/cm³": 6.09, "swelling over the perfect crystal with as many atoms, % by volume (unsure by 0.5 points or more)": 0.5, "shortest and typical distance from an atom of the first element to the nearest of the second, Å": {"Ni–Ni": [2.37, 2.5], "Ni–Si": [2.15, 2.27], "Si–Si": [2.3, 2.53]}}, "the first cell": {"vectors, Å": [[11.861, 0.0, 0.0], [0.0, 11.861, 0.0], [0.0, 0.0, 11.861]], "atoms, Å": [["Si", 6.64, 9.58, 5.19], ["Si", 7.3, 3.65, 8.55], ["Si", 7.36, 1.12, 5.96], ["Si", 5.91, 1.08, 10.18], ["Si", 5.77, 7.62, 9.94], ["Si", 0.05, 0.51, 11.22], ["Si", 0.16, 11.8, 8.78], ["Si", 7.41, 1.83, 2.23], ["Si", 0.49, 9.51, 1.01], ["Si", 5.0, 8.64, 0.84], ["Si", 11.68, 2.17, 7.02], ["Si", 2.86, 9.83, 10.62], ["Si", 10.6, 1.71, 2.13], ["Si", 3.45, 9.11, 6.83], ["Si", 10.31, 5.58, 2.53], ["Si", 6.4, 5.55, 7.23], ["Si", 6.55, 2.93, 11.64], ["Si", 2.31, 1.93, 5.27], ["Si", 9.55, 0.48, 11.53], ["Si", 6.26, 10.4, 11.18], ["Si", 8.91, 8.62, 5.28], ["Si", 6.84, 10.98, 1.86], ["Si", 3.39, 10.22, 2.72], ["Si", 2.02, 3.5, 7.86], ["Si", 7.67, 11.01, 7.78], ["Si", 2.25, 9.0, 4.58], ["Si", 10.07, 11.24, 3.77], ["Si", 1.03, 0.29, 2.97], ["Si", 10.42, 2.43, 4.56], ["Si", 3.21, 1.26, 0.56], ["Si", 8.98, 3.22, 6.55], ["Si", 11.37, 8.04, 4.46], ["Si", 5.01, 7.78, 4.9], ["Si", 0.38, 4.2, 5.2], ["Si", 4.65, 0.41, 2.98], ["Si", 0.11, 6.68, 8.28], ["Si", 11.8, 9.36, 8.36], ["Si", 9.23, 8.24, 11.39], ["Si", 2.59, 1.83, 9.72], ["Si", 1.02, 3.11, 11.28], ["Si", 4.85, 3.19, 8.86], ["Si", 7.34, 7.97, 2.13], ["Si", 4.54, 0.67, 5.42], ["Si", 7.59, 3.88, 4.3], ["Si", 3.99, 0.15, 8.08], ["Si", 10.04, 10.24, 10.19], ["Si", 9.85, 9.56, 1.73], ["Si", 4.56, 3.83, 5.41], ["Si", 10.88, 10.51, 5.98], ["Si", 6.08, 8.95, 7.75], ["Si", 8.49, 7.55, 7.77], ["Si", 1.67, 3.68, 1.95], ["Si", 9.73, 5.88, 9.93], ["Si", 9.7, 1.31, 8.57], ["Si", 5.28, 6.13, 2.91], ["Si", 3.57, 6.47, 9.1], ["Si", 10.27, 3.16, 10.77], ["Si", 2.37, 6.53, 6.56], ["Si", 7.94, 4.36, 1.13], ["Si", 11.75, 8.11, 10.87], ["Si", 9.88, 5.66, 6.96], ["Si", 1.57, 6.22, 10.63], ["Si", 11.19, 5.67, 0.06], ["Si", 3.96, 5.26, 11.65], ["Si", 6.57, 5.93, 11.52], ["Si", 4.43, 3.47, 2.99], ["Si", 1.6, 10.95, 6.24], ["Si", 8.33, 6.32, 4.8], ["Si", 2.38, 6.98, 1.04], ["Si", 1.58, 6.18, 4.05], ["Ni", 10.57, 8.26, 6.79], ["Ni", 10.06, 8.03, 9.27], ["Ni", 2.61, 4.26, 10.03], ["Ni", 0.34, 0.7, 5.33], ["Ni", 10.95, 7.64, 1.16], ["Ni", 9.42, 7.62, 3.19], ["Ni", 4.64, 7.09, 7.08], ["Ni", 0.1, 6.35, 5.92], ["Ni", 5.72, 5.32, 9.36], ["Ni", 8.56, 10.89, 5.65], ["Ni", 7.0, 8.16, 11.76], ["Ni", 8.18, 2.13, 10.05], ["Ni", 1.8, 1.08, 7.64], ["Ni", 5.76, 11.13, 6.66], ["Ni", 1.22, 8.57, 6.62], ["Ni", 6.05, 2.15, 4.09], ["Ni", 9.97, 10.91, 7.97], ["Ni", 0.32, 10.27, 4.15], ["Ni", 8.19, 11.61, 9.81], ["Ni", 9.78, 1.07, 6.27], ["Ni", 1.18, 8.11, 2.77], ["Ni", 8.09, 4.47, 10.62], ["Ni", 5.55, 4.57, 1.23], ["Ni", 0.96, 1.65, 1.15], ["Ni", 5.7, 9.38, 2.98], ["Ni", 9.19, 3.46, 2.82], ["Ni", 9.66, 3.9, 8.65], ["Ni", 6.26, 1.47, 8.0], ["Ni", 11.85, 4.7, 9.91], ["Ni", 3.25, 5.29, 2.17], ["Ni", 0.53, 2.49, 3.55], ["Ni", 4.11, 8.84, 8.95], ["Ni", 6.42, 11.59, 4.22], ["Ni", 8.98, 2.46, 0.59], ["Ni", 3.91, 2.3, 6.96], ["Ni", 11.29, 3.67, 1.15], ["Ni", 4.35, 2.7, 11.02], ["Ni", 2.17, 10.45, 8.35], ["Ni", 8.95, 0.04, 1.85], ["Ni", 3.71, 5.91, 4.83], ["Ni", 4.69, 11.05, 0.96], ["Ni", 7.51, 5.76, 2.76], ["Ni", 1.89, 11.31, 0.35], ["Ni", 1.69, 8.07, 9.29], ["Ni", 2.64, 11.63, 4.34], ["Ni", 0.72, 5.73, 1.91], ["Ni", 6.95, 7.55, 6.17], ["Ni", 3.8, 4.84, 7.56], ["Ni", 7.64, 9.12, 9.46], ["Ni", 2.84, 1.8, 2.79], ["Ni", 11.32, 11.39, 1.66], ["Ni", 5.72, 10.9, 9.08], ["Ni", 6.17, 5.55, 4.98], ["Ni", 8.6, 1.13, 4.02], ["Ni", 5.2, 2.0, 1.47], ["Ni", 9.9, 4.68, 4.9], ["Ni", 2.44, 3.92, 4.16], ["Ni", 3.73, 7.84, 2.97], ["Ni", 6.69, 3.33, 6.29], ["Ni", 0.07, 2.13, 9.37], ["Ni", 0.55, 10.23, 10.43], ["Ni", 3.82, 0.04, 10.51], ["Ni", 0.0, 4.37, 7.43], ["Ni", 2.78, 9.14, 0.95], ["Ni", 7.16, 0.65, 0.2], ["Ni", 8.19, 9.85, 3.35], ["Ni", 4.33, 10.02, 4.95], ["Ni", 8.43, 10.28, 0.06], ["Ni", 8.84, 6.31, 0.54], ["Ni", 3.56, 7.63, 11.06]]}, "run_times": ["melting and quenching, on the learned potential PET-MAD-XS, 3 runs (140 atoms): 1,231 to 1,496 s each on 4 vCPUs (AMD EPYC).", "relaxations with the learned potential PET-MAD, and not DFT, 4 runs (140 to 192 atoms): 26 to 78 s each on 4 vCPUs (AMD EPYC).", "PBEsol test for moments, in VASP, 4 runs (140 to 192 atoms): 393 to 1,062 s each on 32 vCPUs (AMD EPYC, Intel Xeon).", "PBEsol relaxation, in VASP, 8 runs (140 to 192 atoms): 771 to 2,493 s each on 32 vCPUs (AMD EPYC, Intel Xeon).", "r²SCAN single point with optical matrix elements, in VASP, 6 runs (140 to 192 atoms): 615 to 2,102 s each on 32 vCPUs (AMD EPYC, Intel Xeon).", "PBEsol single point with optical matrix elements, in VASP, 6 runs (140 to 192 atoms): 592 to 1,924 s each on 32 vCPUs (AMD EPYC, Intel Xeon).", "LDA single point with optical matrix elements, in VASP, 6 runs (140 to 192 atoms): 590 to 1,533 s each on 32 vCPUs (AMD EPYC, Intel Xeon)."]}